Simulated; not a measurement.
{"formula": "BaAg2Ga2", "space_group": "P4/nmm", "property": "plasma frequency and Fermi velocity", "method": {"name": "r²SCAN", "program": "The DFT code and BoltzTraP2 26.3.1", "known_error": "In our tests on 28 metals, its plasma frequencies missed the measured ones by 13% in the median and were mostly too high, most of all in the magnets Fe and FeSn, at 1.7 and 2.6 times the measured."}, "notes": ["BoltzTraP2 interpolated the bands from 594 irreducible k-points. The sums over the Fermi surface are at 300 K, without spin–orbit coupling. The plasma frequency is Drude's, unscreened. All electrons are taken to have one mean free path λ, which isn't calculated. Correlations that make electrons heavier are left out."], "caution": "The crystal's structure or ground state is in some doubt; see the notes after the results.", "values": {"plasma_frequency_eV": 4.32, "rms_fermi_velocity_1e5_m_per_s": 5.17, "resistivity_times_mean_free_path_1e-16_ohm_m2": 15.4, "lowest_plasma_frequency_eV": 3.45, "highest_plasma_frequency_eV": 4.69, "resistivity_times_mean_free_path_along_best_axis_1e-16_ohm_m2": 12.5, "resistivity_times_mean_free_path_along_worst_axis_1e-16_ohm_m2": 28.9}, "structure": {"origin_choice": 2, "cell": {"a": 4.72, "c": 10.554}, "sites": [["Ba", "2c", 0.25, 0.25, 0.2524], ["Ag", "2a", 0.75, 0.25, 0], ["Ag", "2c", 0.25, 0.25, 0.6277], ["Ga", "2b", 0.75, 0.25, 0.5], ["Ga", "2c", 0.25, 0.25, 0.8839]], "relaxed_in": "r²SCAN", "starting_structure": "a calculated one from the Open Quantum Materials Database"}, "ground_state": {"method": "r²SCAN", "program": "dft", "energy_above_hull_meV_per_atom": 58, "magnetic_order": "none"}, "notes_on_the_results": {"notes": ["The plasma frequency is 4.69 eV in the ab plane and 3.45 along c, with a root mean square of 4.32. On their own k-mesh, these sums have 0.63 states per eV and atom at the Fermi level.", "The resistivity times λ is 12.5 × 10⁻¹⁶ Ω m² in the ab plane and 28.9 along c, with a harmonic mean of 15.4.", "The remaining notes are on the crystal's structure and ground state.", "Another structure of this formula, one from OQMD in space group I4/mmm, lies 29 meV per atom below the crystal."]}, "run_times": {"this_property": ["r²SCAN single point with band energies (10 atoms, 196 k-points, bands at 40 k-points): 18 s on 4 vCPUs (AMD EPYC).", "r²SCAN single point with band energies, 6 runs (10 atoms, 196 k-points): from 11 s (bands at 105 k-points) to 21 s (bands at 594 k-points) on 16 vCPUs (AMD EPYC), summing to 92 s.", "BoltzTraP2, band interpolation and Boltzmann transport, 4 runs (10 atoms): from 6 s (7 bands, 40 irreducible k-points) to 9 s (8 bands, 594 irreducible k-points) on 4 vCPUs (AMD EPYC), summing to 29 s.", "Together these used 28 vCPU-minutes."]}}